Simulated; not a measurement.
{"property": "core-level binding energies and their shifts (XPS)", "surface": "bare β-Si₃N₄(0001)", "species": "CO (carbon monoxide), adsorbed whole. Its C is bonded to 1 N and 1 Si of the surface; its O is bonded to 1 Si of the surface.", "structure_from": "r²SCAN+rVV10 in our DFT code relaxed it, after a search with a learned potential. It's the lowest structure found in which the adsorbate stays whole, and its reactions, which may lead lower, weren't searched for. In that functional it lies at -2.00 eV from the clean slab and the free adsorbate.", "series": ["Core levels after adsorption of light diatomic gases on bare β-Si₃N₄(0001), changing the molecule", "Core levels after adsorption of CO on β-Si₃N₄(0001), changing how the surface is ended"], "slab": "The slab was cut from the bulk crystal, with five atomic planes. Its lowest layers are held at the bulk's places, and their cut bonds are capped with H. Its top was annealed with the learned potential PET-MAD-S 1.6, and r²SCAN+rVV10 then chose among several forms. Here its cell has 45 Si, 60 N, 18 H, C and O in all, on 1.50 nm², which makes 0.67 of the added species per nm². This is the cleaved face, whose threefold Si and twofold N atoms have states in the gap. The crystal's own narrow channels run straight through the slab, to its held back. The clean face is metastable, as a rearranged form of a slab of 123 atoms lies about 1.5 eV lower in r²SCAN+rVV10.", "definition": "A binding energy is the energy that takes one electron out of that atom's core shell, with the other electrons relaxed and the nuclei held, as in the main line of an X-ray photoelectron spectrum (XPS). It counts from the clean face's vacuum level, with the substrate's own lines held where they are on the clean face, as spectra are aligned in practice. A measured spectrum counts from the sample's Fermi level, and so lies several eV lower, so it's the distances between the lines here, the substrate's included, that compare with one. A shift is this line less the other, so that a positive one is a higher binding energy. Its initial-state part is the change in the depth of the shell's Kohn–Sham level without a hole, and its final-state part is the rest, which is negative where the hole is better screened. Satellites, multiplets and vibrations are left out.", "method": "Plane-wave PAW DFT in VASP 6.6.1, in r²SCAN, HSE06 and PBEsol, all on that one structure, with a cutoff of 450 eV, real-space projectors, Gaussian smearing of 0.05 eV, the Γ point, and the Coulomb kernel cut off across the vacuum. The PAW files are Si_GW, N_GW, H, C and O. Each energy is the difference of two self-consistent total energies, with and without the hole (ΔSCF). The hole is spherical and has no spin, and the rest of the core is frozen. The runs have no spin. The electron leaves the slab. Our own classical correction turns the thin slab, with a hole in every cell, into a thick solid with one hole. It treats the hole as a charge in a layered dielectric (after Komsa and Pasquarello, Phys. Rev. Lett. 110, 095505, 2013), whose permittivity is the slab's own answer to a field in r²SCAN. With a hole the bands' fillings are held, with few or no empty bands, so VASP's warnings of too few bands and of their order are expected. The energy is minimised until a step gains under 3 meV, or for at most 16 steps (twice, if those still gain over 30), in PBEsol from the ground state's orbitals, and then in each other functional from the last one's. That aims at the state which grows out of the ground state, though where the hole pulls an empty level down, electrons can drift into it. Charges are Bader's, from critic2, and count the hole's own. They're only a rough guide to a shift, since a hole makes its atom's basin swell, and the border between two atoms of one element moves easily. So a species' gain of Bader electrons overstates what the hole draws from the slab, most of all where its atom is bonded to the surface. A bond here is a distance within about 0.4 Å of the sum of two covalent radii.", "scale": "The calculation gives only differences, so each functional is made to match one measured line of each element, which no shift depends on: O 1s at 539.9 eV in H2O gas (as given by Ozaki et al., 2016); C 1s at 290.84 eV in CH4 gas (as given by Wang and Chong, 2025); Si 2p3/2 at 107.1 eV in SiH4 gas (our estimate from the 107.3 eV that Ozaki et al., 2016 give for Si 2p, which we take for the doublet's centre); N 1s at 405.52 eV in NH3 gas (as given by Jana and Herbert, 2023).", "known_errors": "Our lab check was on OH, water and small molecules on oxides, half of them on TiO₂. r²SCAN missed 14 measured shifts between two lines of one element in one sample by 0.30 eV on average, or 11% of their mean size (HSE06 by 0.31 eV and PBEsol by 0.29 eV), and by 1.1 at most, and had the right sign in 14 of the 14 of 0.2 eV or more. It missed 4 distances between lines of unlike elements by 0.34 eV on average, or 0.16% (HSE06 by 0.26 eV and PBEsol by 0.53 eV), and by 0.5 at most. That met our own marks. It had no case like this one, with such a species on this sort of substrate, so these values' errors may be larger. On the molecules by which we chose the PAW files, r²SCAN's shifts differed on average from those of all-electron PySCF, whose whole core relaxes, by 0.03 eV for O (2%; 8 molecules; 0.05 eV in the final-state part alone), 0.05 eV for C (1%; 10 molecules; 0.03 eV in the final-state part alone), 0.18 eV for Si (7%; 6 molecules; 0.11 eV in the final-state part alone) and 0.04 eV for N (1%; 8 molecules; 0.02 eV in the final-state part alone). In tests on a few insulators and semiconductors, a line moved by 0.03 eV on average and 0.16 at most with the holes twice as far apart, at the same coverage (21 holes, in PBEsol); by 0.03 eV on average and 0.10 at most with a thicker slab (9 holes, in PBEsol); by 0.01 eV on average and 0.08 at most with a finer k-mesh (15 holes, in PBEsol); by 0.03 eV on average and 0.13 at most with a cutoff of 600 eV and exact projectors (9 holes, in r²SCAN). Between our thin slabs of one compound, the distance of the substrate's own lines from each other varies by up to about 0.4 eV (0.7 in SrTiO₃). No shift of a surface species from a free molecule was checked against measurements, and such a one also has the error of the face's vacuum level. The lines are for this coverage, and include the field of the species in the other cells. In three PBEsol tests outside metals, a quarter of the coverage moved a line by 0.14 to 0.37 eV, or 14 to 27% of the species' change to the vacuum level. A line also depends on its structure: bonds 0.02 Å shorter moved one molecule's Hf 4f by 0.22 eV.", "substrate": {"about": "Its own lines are of a hole on one atom near the clean slab's middle, which is only 3 Å under its outermost atoms, moved by their initial-state shifts to the mean of that element's atoms there.", "binding_energy_eV": {"Si 2p3/2": {"r²SCAN": 106.81, "HSE06": 106.81, "PBEsol": 106.73}, "N 1s": {"r²SCAN": 402.64, "HSE06": 402.66, "PBEsol": 402.81}}, "standard_deviation_of_those_atoms'_levels_in_r²SCAN_eV": {"Si": 0.15, "N": 0.25}, "electronic_permittivity_in_the_slab's_middle_in_r²SCAN": 4.3, "change_of_the_vacuum_level_from_the_clean_face's_in_r²SCAN_eV": -0.05}, "lines": [{"line": "O 1s", "atom": "O1", "which_is": "O in CO, bonded to C, and to Si of the surface", "atoms_like_it_with_itself": 1, "bond_lengths_ang": {"C": [1.34], "surface Si": [1.8]}, "height_over_the_clean_face's_outermost_heavy_atom_ang": 1.0, "doubt": "Its energy was slow to settle, probably as electrons drifted into a level that the hole pulls down. So every functional's value may include some or all of that transfer, and a measured line may be split, or lie higher. ", "binding_energy_eV": {"r²SCAN": 538.52, "HSE06": 538.6, "PBEsol": 538.56}, "shifts": [{"from": "free CO's O bonded to C", "eV": {"r²SCAN": -4.13, "HSE06": -4.0, "PBEsol": -4.18}, "initial-state_part_in_r²SCAN_eV": -0.44, "final-state_part_in_r²SCAN_eV": -3.69}], "in_r²SCAN": {"bader_charge_without_and_with_the_hole_e": [-1.27, -0.76], "species'_gain_of_bader_electrons_with_the_hole": 0.53, "correction_for_the_hole's_images_already_included_eV": 1.89}}, {"line": "C 1s", "atom": "C2", "which_is": "C in CO, bonded to O, and to N and Si of the surface", "atoms_like_it_with_itself": 1, "bond_lengths_ang": {"O": [1.34], "surface N": [1.33], "surface Si": [2.17]}, "height_over_the_clean_face's_outermost_heavy_atom_ang": 0.4, "doubt": "Its energy was slow to settle, probably as electrons drifted into a level that the hole pulls down. So every functional's value may include some or all of that transfer, and a measured line may be split, or lie higher. ", "binding_energy_eV": {"r²SCAN": 292.88, "HSE06": 293.38, "PBEsol": 292.93}, "shifts": [{"from": "free CO's C bonded to O", "eV": {"r²SCAN": -3.46, "HSE06": -3.13, "PBEsol": -3.46}, "initial-state_part_in_r²SCAN_eV": 1.78, "final-state_part_in_r²SCAN_eV": -5.24}], "in_r²SCAN": {"bader_charge_without_and_with_the_hole_e": [0.91, -0.02], "species'_gain_of_bader_electrons_with_the_hole": 1.41, "correction_for_the_hole's_images_already_included_eV": 1.79}}, {"line": "Si 2p3/2", "atom": "Si3", "which_is": "surface Si bonded to 3 N, and to C of the species", "atoms_like_it_with_itself": 1, "bond_lengths_ang": {"N": [1.62, 1.74, 1.87], "species C": [2.17]}, "height_over_the_clean_face's_outermost_heavy_atom_ang": -0.3, "binding_energy_eV": {"r²SCAN": 107.08, "HSE06": 107.21, "PBEsol": 106.98}, "shifts": [{"from": "the substrate's own line", "eV": {"r²SCAN": 0.27, "HSE06": 0.39, "PBEsol": 0.25}, "initial-state_part_in_r²SCAN_eV": 0.46, "final-state_part_in_r²SCAN_eV": -0.19}], "in_r²SCAN": {"bader_charge_without_and_with_the_hole_e": [2.9, 2.54], "correction_for_the_hole's_images_already_included_eV": 1.8}}, {"line": "N 1s", "atom": "N4", "which_is": "surface N bonded to 2 Si, and to C of the species", "atoms_like_it_with_itself": 1, "bond_lengths_ang": {"Si": [1.72, 1.76], "species C": [1.33]}, "height_over_the_clean_face's_outermost_heavy_atom_ang": -0.4, "doubt": "Its energy was slow to settle, probably as electrons drifted into a level that the hole pulls down. So every functional's value may include some or all of that transfer, and a measured line may be split, or lie higher. ", "binding_energy_eV": {"r²SCAN": 404.36, "HSE06": 404.47, "PBEsol": 404.46}, "shifts": [{"from": "the substrate's own line", "eV": {"r²SCAN": 1.73, "HSE06": 1.82, "PBEsol": 1.65}, "initial-state_part_in_r²SCAN_eV": 1.47, "final-state_part_in_r²SCAN_eV": 0.26}], "in_r²SCAN": {"bader_charge_without_and_with_the_hole_e": [-1.91, -1.53], "correction_for_the_hole's_images_already_included_eV": 1.82}}, {"line": "Si 2p3/2", "atom": "Si5", "which_is": "surface Si bonded to 3 N, and to O of the species", "atoms_like_it_with_itself": 1, "bond_lengths_ang": {"N": [1.7, 1.76, 1.76], "species O": [1.8]}, "height_over_the_clean_face's_outermost_heavy_atom_ang": -0.2, "binding_energy_eV": {"r²SCAN": 108.61, "HSE06": 108.75, "PBEsol": 108.42}, "shifts": [{"from": "the substrate's own line", "eV": {"r²SCAN": 1.8, "HSE06": 1.93, "PBEsol": 1.69}, "initial-state_part_in_r²SCAN_eV": 1.86, "final-state_part_in_r²SCAN_eV": -0.06}], "in_r²SCAN": {"bader_charge_without_and_with_the_hole_e": [3.04, 2.87], "correction_for_the_hole's_images_already_included_eV": 1.8}}], "agreement_of_the_functionals": {"shifts_whose_sign_they_agree_on": 5, "shifts_whose_sign_they_disagree_on": 0, "their_mean_span": "0.21 eV, or 9% of the shifts' mean size"}, "clean_face's_top_atoms'_binding_energies_in_r²SCAN_eV": ["N bonded to 3 Si, 0.0 Å deep: 404.16", "Si bonded to 3 N, 0.5 Å deep: 107.24", "N bonded to 2 Si, 0.2 Å deep: 401.74", "Si bonded to 4 N, 1.6 Å deep: 106.64", "N bonded to 3 Si, 1.7 Å deep: 402.12", "N bonded to 3 Si, 1.7 Å deep: 402.98"], "structure": {"about": "In Å, with z along the outward normal. The atoms with lines are numbered, and the rest of the species and the slab's nearest atoms follow.", "cell_ang": [[13.158, 0.0, 0.0], [-6.579, 11.395, 0.0], [0.0, 0.0, 19.0]], "atoms": ["O1 0.00 0.00 0.00", "C2 0.83 0.88 -0.57", "Si3 0.67 2.94 -1.24", "N4 1.62 0.16 -1.37", "Si5 0.55 -1.22 -1.21", "N -0.92 3.23 -1.20", "N -0.40 -1.33 -2.61", "Si 2.20 0.91 -2.81", "N 1.40 2.42 -2.73", "N 1.53 -2.66 -0.93", "N 1.51 4.59 -0.95", "N 3.86 1.04 -2.70", "N 1.57 0.00 -4.14", "Si -1.81 3.43 -2.59", "Si 0.52 -1.38 -4.12", "Si 0.85 3.24 -4.14", "Si 0.71 -4.14 -1.42", "N -2.66 -0.41 -1.20", "N 3.65 -1.70 -2.68", "Si -2.17 -1.21 -2.59", "Si 3.18 4.69 -1.41", "Si 3.20 -2.76 -1.44", "Si 0.75 6.07 -1.44", "N -0.87 -4.11 -1.18", "N -0.87 3.38 -4.11", "N 1.55 -2.78 -4.08", "N 4.06 3.37 -1.17", "Si 4.82 -0.39 -2.60", "N 1.57 4.82 -4.10"]}, "run_times": ["the ground state of a slab in VASP, in PBEsol and then r²SCAN and then HSE06, with its answer to a field (125 atoms): 1,071 s on 16 vCPUs (AMD EPYC).", "a core hole of a slab in VASP, in PBEsol and then r²SCAN and then HSE06, 5 runs (125 atoms): 592 to 1,162 s each on 16 vCPUs (AMD EPYC)."]}